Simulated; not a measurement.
{"formula": "BaIn2As2O7", "space_group": "R32", "property": "phonon spectrum", "method": {"name": "harmonic phonons by finite displacements in r²SCAN", "program": "Our DFT code for the forces and phonopy 4.13 for the interpolation, with our own scripts for the force constants and sums", "known_error": "In our tests of r²SCAN, 11 of 136 crystals with a measured structure had an imaginary mode, and in 7 crystals whose lowest mode was at 20i to 73i cm⁻¹, VASP's lay within 9 cm⁻¹ of it."}, "notes": ["The force constants are from frozen waves at 4 distinct wavevectors, on a superlattice that is at least 11 Å across.", "The LO–TO splitting is from Born charges and ε∞ found by perturbation theory in our DFT code with r²SCAN.", "The optical frequencies at Γ are without the shift of the longitudinal modes.", "The zone's boundary is listed only where a wave doubles the cell.", "The dispersion's lines are in the reciprocal axes of the conventional cell, and run from Γ up to the wave that doubles the primitive cell. A point with * is interpolated, which is least sure for the lowest branches, and can make a real mode imaginary. At ζ = 0 the longitudinal modes have their shift for that direction. A mode with * that lies below the lowest calculated one may be the interpolation's own error.", "A negative frequency is an imaginary one.", "Wavevectors q are in the reciprocal axes of the conventional cell.", "The remaining notes are on the crystal's structure and ground state.", "The gap in r²SCAN is typically 20 to 30% too narrow, by our tests."], "caution": "Some of these results are doubtful; see the notes after them.", "structure": {"cell": {"a": 5.569, "c": 26.975}, "sites": [["Ba", "3a", 0, 0, 0], ["In", "6c", 0, 0, 0.4275], ["As", "6c", 0, 0, 0.2388], ["O", "3b", 0, 0, 0.5], ["O", "18f", 0.0423, 0.2964, 0.2716]], "relaxed_in": "r²SCAN", "starting_structure": "a calculated one from the Open Quantum Materials Database"}, "values": {"has_imaginary_modes": true, "most_imaginary_frequency_cm-1": -64, "most_imaginary_at": "q = (0, 0, 3/2)", "highest_frequency_cm-1": 893, "optical_frequencies_at_gamma_cm-1": [-64, -64, 39, 39, 86, 86, 97, 111, 120, 126, 126, 148, 148, 224, 230, 240, 240, 247, 247, 248, 484, 484, 491, 491, 517, 565, 601, 601, 607, 607, 740, 750, 867], "highest_longitudinal_frequency_at_gamma_cm-1": 893, "frequencies_at_zone_boundary_cm-1": {"q = (0, 0, 3/2)": [-64, -64, 15, 15, 36, 36, 66, 68, 85, 85, 119, 131, 131, 137, 144, 144, 220, 240, 240, 242, 244, 247, 247, 484, 484, 491, 491, 563, 566, 602, 602, 606, 606, 744, 751, 893], "q = (0, 1/2, 1)": [-61, -29, 21, 47, 50, 69, 71, 84, 87, 94, 126, 126, 139, 145, 151, 161, 208, 224, 230, 238, 240, 245, 268, 486, 489, 493, 511, 528, 534, 601, 617, 667, 699, 735, 738, 862], "q = (1/2, 0, 1/2)": [-61, -32, 31, 44, 60, 68, 75, 81, 86, 91, 126, 128, 138, 144, 155, 158, 204, 223, 233, 237, 240, 257, 259, 487, 489, 492, 509, 531, 533, 601, 617, 673, 696, 734, 740, 860]}, "dispersion_cm-1": {"(ζ, 0, 0)": {"ζ = 0": [-64, -39, 0, 0, 0, 39, 39, 86, 97, 97, 111, 120, 126, 137, 148, 150, 224, 230, 240, 243, 247, 248, 272, 484, 484, 491, 503, 517, 565, 601, 605, 607, 707, 740, 750, 867], "ζ = 3/4*": [-64, -42, 27, 37, 44, 65, 72, 85, 87, 90, 103, 111, 144, 145, 150, 157, 214, 231, 233, 236, 244, 258, 260, 488, 488, 492, 502, 527, 549, 601, 612, 648, 672, 739, 745, 872], "ζ = 1*": [-65, -63, 13, 13, 34, 39, 46, 85, 85, 86, 118, 129, 130, 137, 145, 146, 221, 239, 239, 240, 246, 247, 247, 484, 484, 491, 491, 563, 566, 602, 602, 606, 606, 744, 751, 893], "ζ = 3/2": [-61, -29, 21, 47, 50, 69, 71, 84, 87, 94, 126, 126, 139, 145, 151, 161, 208, 224, 230, 238, 240, 245, 268, 486, 489, 493, 511, 528, 534, 601, 617, 667, 699, 735, 738, 862]}, "(ζ, ζ, 0)": {"ζ = 0": [-64, -39, 0, 0, 0, 39, 39, 86, 97, 97, 111, 120, 126, 137, 148, 150, 224, 230, 240, 243, 247, 248, 272, 484, 484, 491, 503, 517, 565, 601, 605, 607, 707, 740, 750, 867], "ζ = 1/24*": [-64, -39, -12, 14, 26, 41, 44, 85, 95, 96, 110, 117, 129, 138, 149, 150, 224, 230, 240, 242, 247, 248, 271, 484, 485, 491, 503, 517, 564, 601, 606, 609, 707, 740, 750, 867], "ζ = 1/3*": [-44, -42, 35, 57, 67, 74, 77, 79, 86, 90, 130, 130, 133, 134, 156, 159, 195, 220, 239, 241, 243, 251, 258, 484, 490, 492, 516, 528, 528, 602, 627, 670, 697, 735, 735, 859], "ζ = 1/2": [-61, -29, 21, 47, 50, 69, 71, 84, 87, 94, 126, 126, 139, 145, 151, 161, 208, 224, 230, 238, 240, 245, 268, 486, 489, 493, 511, 528, 534, 601, 617, 667, 699, 735, 738, 862]}, "(0, 0, ζ)": {"ζ = 0": [-64, -64, 0, 0, 0, 39, 39, 86, 86, 106, 111, 126, 126, 139, 148, 148, 224, 232, 240, 240, 247, 247, 248, 484, 484, 491, 491, 564, 565, 601, 601, 607, 607, 745, 750, 893], "ζ = 3/4*": [-65, -63, 10, 11, 35, 35, 40, 85, 86, 92, 117, 127, 128, 138, 145, 147, 222, 237, 239, 240, 247, 247, 247, 484, 484, 491, 491, 563, 566, 601, 602, 606, 606, 744, 751, 893], "ζ = 7/8*": [-65, -63, 12, 12, 35, 39, 41, 85, 86, 88, 117, 128, 129, 138, 145, 146, 221, 238, 239, 240, 247, 247, 247, 484, 484, 491, 491, 563, 566, 602, 602, 606, 606, 744, 751, 893], "ζ = 3/2": [-64, -64, 15, 15, 36, 36, 66, 68, 85, 85, 119, 131, 131, 137, 144, 144, 220, 240, 240, 242, 244, 247, 247, 484, 484, 491, 491, 563, 566, 602, 602, 606, 606, 744, 751, 893]}}, "density_of_states": {"bin_width_cm-1": 50, "percent_of_modes": [6, 16, 12, 5, 15, 4, 0, 0, 0, 9, 7, 1, 7, 4, 6, 0, 0, 3], "percent_imaginary": 5.6}, "mean_frequency_cm-1": null, "zero_point_energy_meV_per_atom": null, "vibrational_entropy_J_per_K_mol_atoms": null, "isochoric_heat_capacity_J_per_K_mol_atoms": null}, "ground_state": {"method": "r²SCAN", "program": "our DFT code", "energy_above_hull_meV_per_atom": 138, "magnetic_order": "none"}, "notes_on_the_results": {"notes": ["There are imaginary modes at 4 of the 4 wavevectors that were calculated. The lowest calculated mode is 64i cm⁻¹ at q = (0, 0, 3/2). It has 97% of its kinetic energy on O, and moves the atoms mostly perpendicular to c. O moves furthest. So the crystal would distort at 0 K, unless zero-point motion prevents it. Heat can make such a structure stable, which harmonic phonons can't show.", "The sums over the modes don't count as values, since they need every mode to be real. With every imaginary mode, which is 5.6% of all, taken as a real one of the same size, the sums over the zone give a mean frequency of 307 cm⁻¹, a zero-point energy of 57.1 meV per atom, and at 298 K an entropy of 28.4 and a heat capacity of 19.9 J/(K·mol of atoms). The lowest gap in the spectrum runs from 161 to 195 cm⁻¹."]}, "run_times": {"this_property": ["Our DFT code, r²SCAN single point (12 atoms, 128 k-points): 22 s on 4 vCPUs (Intel Xeon).", "Our DFT code, r²SCAN single point, 58 runs: from 12 s (12 atoms, 128 k-points) to 50 s (24 atoms, 64 k-points) on 16 vCPUs, summing to 28 min.", "Our DFT code, r²SCAN DFPT permittivity and Born charges with their ground state (12 atoms, 32 k-points, further k-points of its own for the field's response): 36 s on 4 vCPUs (Intel Xeon).", "phonopy, phonon spectrum and thermal properties from given force constants (12 atoms): 4 s on 4 vCPUs (AMD EPYC).", "phonopy, phonon density of states from given force constants (12 atoms): 3 s on 4 vCPUs (AMD EPYC).", "phonopy, phonon dispersion from given force constants (12 atoms): 2 s on 4 vCPUs (AMD EPYC).", "Together these used 7.5 vCPU-hours."]}}